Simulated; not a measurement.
{"formula": "Sr3MgMn2O7", "space_group": "Pmm2", "property": "relaxed structure and formation energy", "method": {"name": "r²SCAN+U (U = 1.7 eV on Mn)", "program": "dft", "known_error": "On oxides and halides with a U in our tests, it missed measured formation enthalpies by 0.03 eV per atom and volumes by 1% on average. Its competing phases and elements may have used one too. Put on one zero, their energies agreed within 0.13 meV per atom in nine of ten, but about one magnetic run in fifty ended in another state."}, "notes": ["A learned potential took the relaxation's first steps, and DFT finished it. No distortion of lower symmetry was looked for, except any that an order of spins or orbitals brings, so the crystal may be unstable against one.", "The hull is built from a list of measured and predicted phases of these elements, in the same method. Most of those were relaxed by a learned potential and then loosely by DFT, which in a few left the potential's cell as it was.", "The energies of the metals with a U, and of O₂, F₂ and Cl₂, each have a shift that is fitted to measured formation enthalpies.", "The states at the Fermi level are averaged over about 0.1 eV.", "A label such as Sr1 counts that element's sites, in the structure's order.", "The formation energy is relative to fcc Sr (ferromagnetic in r²SCAN, unlike the real metal; the moments lower that metal by about 8 meV per Sr atom), hcp Mg, Mn's fitted energy and O₂'s fitted energy.", "r²SCAN+U can choose the wrong magnetic order, or give one to a crystal that really has none."], "caution": "Some of these results are doubtful; see the notes after them.", "structure": {"cell": {"a": 3.701, "b": 3.968, "c": 11.588}, "sites": [["Sr", "1a", 0, 0, 0], ["Sr", "1a", 0, 0, 0.3023], ["Sr", "1d", 0.5, 0.5, 0.526], ["Mg", "1d", 0.5, 0.5, 0.8126], ["Mn", "1a", 0, 0, 0.6993], ["Mn", "1d", 0.5, 0.5, 0.1519], ["O", "1a", 0, 0, 0.5228], ["O", "1b", 0, 0.5, 0.1502], ["O", "1b", 0, 0.5, 0.7209], ["O", "1c", 0.5, 0, 0.1508], ["O", "1c", 0.5, 0, 0.783], ["O", "1d", 0.5, 0.5, 0.322], ["O", "1d", 0.5, 0.5, 0.9804]], "relaxed_in": "r²SCAN+U (U = 1.7 eV on Mn)", "before_relaxation": {"source": "a calculated one from the Materials Project", "space_group": "Pmm2", "cell": {"a": 3.812, "b": 3.985, "c": 11.724}, "sites": [["Sr", "1a", 0, 0, 0], ["Sr", "1a", 0, 0, 0.2983], ["Sr", "1d", 0.5, 0.5, 0.5201], ["Mg", "1d", 0.5, 0.5, 0.8079], ["Mn", "1a", 0, 0, 0.6948], ["Mn", "1d", 0.5, 0.5, 0.1487], ["O", "1a", 0, 0, 0.5171], ["O", "1b", 0, 0.5, 0.1465], ["O", "1b", 0, 0.5, 0.7202], ["O", "1c", 0.5, 0, 0.1477], ["O", "1c", 0.5, 0, 0.7699], ["O", "1d", 0.5, 0.5, 0.3191], ["O", "1d", 0.5, 0.5, 0.9753]]}}, "values": {"formation_energy_eV_per_atom": -2.692, "energy_above_hull_meV_per_atom": 65, "band_gap_eV": 0.0, "states_at_fermi_level_per_eV_per_atom": 0.05, "unenhanced_sommerfeld_coefficient_mJ_per_K2_per_mol_of_atoms": 0.12, "density_g_per_cm3": 4.97, "volume_Å3_per_atom": 13.09, "magnetic_order": "ferrimagnetic", "kind_of_order_is_decided_in_this_method": false, "net_moment_μB_per_formula_unit": 4.63, "dimensions_of_bonding": 3, "is_polar": true, "nearest_neighbours_Å": {"Mn–O": 1.85, "Mg–O": 1.94, "Sr–O": 2.36}, "neighbours": {"Sr1": "10 O (8 at 2.54 to 2.72 and 2 at 3.12 Å)", "Sr2": "9 O at 2.55 to 2.72 Å", "Sr3": "7 O (1 at 2.36, 4 at 2.71 and 2 at 2.92 Å)", "Mg": "5 O (1 at 1.94, 2 at 2.01 and 2 at 2.13 Å) [MgO₅ trigonal bipyramid]", "Mn1": "5 O (2 at 2.00, 1 at 2.04 and 2 at 2.09 Å) [MnO₅ trigonal bipyramid]", "Mn2": "6 O at 1.85 to 1.99 Å [MnO₆ octahedron]", "O1": "1 Mn at 2.04 Å and 5 Sr (1 at 2.56 and 4 at 2.71 Å)", "O2 and O4": "2 Mn at 1.85 to 1.98 Å (179° apart) and 4 Sr at 2.54 to 2.65 Å", "O3": "2 Mn at 2.00 Å, 2 Mg at 2.13 Å and 2 Sr at 2.92 Å", "O5": "2 Mg at 2.01 Å, 2 Mn at 2.09 Å and 2 Sr at 3.12 Å", "O6": "1 Mn at 1.97 Å and 5 Sr (1 at 2.36 and 4 at 2.72 Å)", "O7": "1 Mg at 1.94 Å, 1 Mn at 1.99 Å and 4 Sr at 2.72 Å"}, "shortest_distances_of_other_pairs_Å": {"Mg–Mn": 3.01, "Sr–Mn": 3.22, "Sr–Mg": 3.32, "Sr–Sr": 3.5, "Mg–Mg": 3.7, "Mn–Mn": 3.7}, "lowest_mixture_of_other_formulas": [{"formula": "Sr4Mn2O7", "space_group": "P2_1/c", "share_of_atoms": 0.5, "formation_energy_eV_per_atom": -2.769, "structure_is_by_analogy": true}, {"formula": "Sr2Mn2O5", "space_group": "Pbam", "share_of_atoms": 0.346, "formation_energy_eV_per_atom": -2.611, "structure_is_from": "the Materials Project"}, {"formula": "MgO", "space_group": "Fm-3m", "share_of_atoms": 0.154, "formation_energy_eV_per_atom": -3.047, "structure_is_from": "the Materials Project"}], "energy_above_that_mixture_meV_per_atom": 65}, "notes_on_the_results": {"notes": ["Through its 10 O, Sr1 shares faces with 5 Sr and 4 Mn, edges with 4 Mg and 1 Mn, and corners with 8 Sr and 2 Mn. Through its 9 O, Sr2 shares faces with 5 Sr and 4 Mn, edges with 4 Sr, and corners with 8 Sr and 1 Mn. Through its 7 O, Sr3 shares faces with 2 Sr, edges with 6 Sr, 1 Mg and 4 Mn, and corners with 4 Sr, 2 Mg and 1 Mn. Through its 5 O, Mg shares edges with 5 Sr and 4 Mn, and corners with 2 Sr, 4 Mg (Mg–O–Mg 120 to 160°) and 1 Mn. Through its 5 O, Mn1 shares edges with 5 Sr and 4 Mg, and corners with 3 Sr and 4 Mn (Mn–O–Mn 125 to 166°). Through its 6 O, Mn2 shares faces with 8 Sr, and corners with 1 Sr, 1 Mg and 4 Mn (Mn–O–Mn 179°).", "Learned potentials relaxed some other structures of this formula and put them higher, and DFT didn't calculate them, so one may still be lower.", "The magnetic order is undecided, since the lowest states are too close to rank with confidence.", "Occupations of the d shells' natural orbitals, out of 1 for each spin, with U = 1.7 eV on Mn: Mn1, majority 1.00, 0.99 × 3, 0.82 and minority 0.15, 0.10, 0.08, 0.06, 0.05; Mn2, majority 1.00, 0.99 × 2, 0.71, 0.45 and minority 0.28, 0.24, 0.13 × 2, 0.11.", "The electrons with a U may settle in several states, and this is the lowest that a search found in this cell.", "The crystal comes out as a metal with its U, which suits insulators: a U favours moments, and an order of charges or orbitals that would open a gap can be missed."]}, "run_times": {"relaxation_and_ground_state": ["The learned potential PET-OMat, first guess at the structure, which DFT may not use (13 atoms): 13 s on 4 vCPUs (AMD EPYC).", "r²SCAN+U single point, 7 runs (spin-polarised): from 21 s (13 atoms, 50 k-points) to 48 s (52 atoms, 8 k-points, light settings) on 4 vCPUs (AMD EPYC), summing to 4.0 min.", "r²SCAN+U single point, 14 runs (spin-polarised): from 13 s (26 atoms, 72 k-points, light settings) to 4.0 min (52 atoms, 150 k-points) on 16 vCPUs (AMD EPYC), summing to 12 min.", "r²SCAN+U search for the lowest filling of the orbitals, 2 runs (spin-polarised, light settings): 38 s (13 atoms, 18 k-points) and 80 s (52 atoms, 4 k-points) on 4 vCPUs (AMD EPYC).", "r²SCAN+U relaxation, 7 runs (spin-polarised): from 36 s (13 atoms, 240 k-points, 6 steps) to 5.8 min (52 atoms, 150 k-points, 6 steps) on 16 vCPUs (AMD EPYC), summing to 14 min.", "r²SCAN+U single point with band energies (26 atoms, 270 k-points, bands at 120 k-points, spin-polarised): 2.2 min on 16 vCPUs (AMD EPYC).", "Together these used 8.0 vCPU-hours."]}}